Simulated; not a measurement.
{"formula": "EuIn2As2", "space_group": "P6_3/mmc", "property": "magnetic ordering temperature, exchange couplings and magnons", "method": {"name": "r²SCAN+U (U = 5.4 eV on Eu) linear response, with a classical Monte Carlo", "program": "The DFT code and UppASD 6.0.2"}, "notes": ["These values belong to the calculated collinear order, which may well not be the real one, and another order would have others.", "The spins are turned slightly, with all the electrons free to relax, and the energy is mapped on E = −Σ J e·e over pairs of unit vectors, so a positive J favours parallel spins.", "The model leaves out anisotropy, which can hold a collinear order against a small gain.", "The Curie–Weiss temperature is much rougher than an ordering temperature, and can have the wrong sign where couplings compete.", "A coupling's neighbours are the number of such pairs that an atom of its first site has, on average.", "The remaining notes are on the crystal's structure and ground state.", "r²SCAN can make the volume of a compound of divalent Eu 5% too small."], "caution": "Some of these results are doubtful; see the notes after them.", "structure": {"cell": {"a": 4.216, "c": 17.769}, "sites": [["Eu", "2a", 0, 0, 0], ["In", "4f", "1/3", "2/3", 0.1718], ["As", "4f", "1/3", "2/3", 0.6053]], "relaxed_in": "r²SCAN+rVV10", "starting_structure": "a measured one from the Crystallography Open Database"}, "values": {"curie_temperature_K": null, "mean_field_temperature_K": null, "curie_weiss_temperature_K": 17, "model_keeps_the_order": false, "magnon_bandwidth_meV": null, "mean_spins_with_what_they_induce_μB": {"Eu": 7.0}, "chief_couplings": [{"pair": "Eu–Eu", "distance_Å": 4.22, "neighbours": 6, "J_meV": 0.64}, {"pair": "Eu–Eu", "distance_Å": 7.3, "neighbours": 6, "J_meV": 0.04}, {"pair": "Eu–Eu", "distance_Å": 8.43, "neighbours": 6, "J_meV": 0.08}, {"pair": "Eu–Eu", "distance_Å": 12.25, "neighbours": 12, "J_meV": -0.07}]}, "measured": ["The measured magnetic order is antiferromagnetic, in a broken-helix pattern, at 6 K, by neutron diffraction, on a single crystal (Riberolles et al., Nature Communications, 2021).", "The measured Néel temperature is 17.6 K, by neutron diffraction, on a single crystal (Riberolles et al., arXiv:2007.12758, 2020).", "The measured Weiss temperature is 18.6 K, a mean over directions, from a Curie–Weiss fit to susceptibility, on a single crystal (Riberolles et al., arXiv:2007.12758, 2020).", "A real order can be non-collinear, or repeat over a longer distance than any of the few arrangements that are calculated.", "A measured Weiss temperature is the intercept of a fit, and depends on the range that is fitted and on the crystal field as well as on the exchange."], "ground_state": {"method": "r²SCAN+rVV10", "program": "dft", "energy_above_hull_meV_per_atom": 0, "magnetic_order": "ferromagnetic", "kind_of_order_is_decided_in_this_method": false}, "notes_on_the_results": {"notes": ["Europium's couplings are weak, so they can be sensitive to the PAW data, to the U, and to the orbitals on which that acts, which here are orthogonalised pseudo-atomic ones.", "In this calculation it is an insulator, with a gap of 0.13 eV. That is judged on a k-mesh, between whose points so narrow a gap may close.", "All of one atom's couplings add up to: Eu +4.29 meV. The model fades them out between 7 and 14 Å, and each sum is of the faded ones, though the chief couplings are given whole.", "Cooled in UppASD, the model ends in another collinear order, 0.18 meV per spin below this order. That gain is 7.9% of the cooled state's energy. In that state the Eu–Eu pairs at 11.50 Å that are parallel in this order have a mean cosine of −1.00, and the Eu–Eu pairs at 12.25 Å that are parallel in this order have a mean cosine of −1.00.", "In a classical Monte Carlo (UppASD) the cooled state orders at 13 K, against 18 K in mean field. Since that state isn't the collinear order that was calculated, neither of its temperatures is given as a value.", "The response is on a k-mesh of 128 points, with a smearing of 0.05 eV. The DFT code warned that this smearing is too wide for a gap on that mesh, so the couplings may be far from those at 0 K.", "The remaining notes are on the crystal's structure and ground state.", "The magnetic order is undecided, since the lowest states are too close to rank with confidence.", "r²SCAN puts europium's filled 4f states too high, which often closes a gap, and then makes its magnetic order unreliable. In that functional the crystal's electrons nearly fill whole bands, so the real one may well be a semiconductor.", "r²SCAN+rVV10 can choose the wrong magnetic order in a metal."]}, "run_times": {"this_property": ["r²SCAN+U single point (10 atoms, 98 k-points, spin-polarised, light settings): 19 s on 4 vCPUs (AMD EPYC).", "r²SCAN+U single point with exchange couplings (10 atoms, 128 k-points, spin-polarised): 11 min on 8 vCPUs (Intel Xeon).", "UppASD, classical Heisenberg Monte Carlo temperature scan with the model's ground state (2 spins and 74 couplings per cell, supercells of some thousands of spins): 3.4 min on 2 vCPUs (AMD EPYC).", "Together these used 93 vCPU-minutes."]}}